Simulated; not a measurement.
{"formula": "CrB2", "space_group": "P6/mmm", "property": "the elastic constants, and the bulk, shear and Young's moduli", "method": {"name": "small strains, starting from the crystal as relaxed in r²SCAN+D3", "program": "our DFT code", "run_in": "r²SCAN+D3", "as_run": ["Our DFT code strained the relaxed crystal, in r²SCAN+D3."], "in_general": "The cell is strained slightly along each independent direction, its atoms are relaxed, and the elastic constants are read from the stresses, in the ground state's own method and magnetic order. The moduli are Hill's means for a dense polycrystal at 0 K. They say how a perfect crystal gives at first, and nothing of when it yields or breaks. Our DFT code, VASP or ABINIT gives the forces and stresses, and our own scripts fit the constants to them. Outside our DFT code they also relax the atoms, and they correct VASP's stress for its cutoff."}, "notes": ["Our DFT code strained the relaxed crystal, in r²SCAN+D3."], "structure": {"cell": {"a": 2.953, "c": 3.061}, "sites": [["Cr", "1a", 0, 0, 0], ["B", "2d", "1/3", "2/3", 0.5]], "relaxed_in": "r²SCAN+D3", "starting_structure": "a measured one from the Crystallography Open Database"}, "values": {"bulk_modulus_in_GPa": 236, "shear_modulus_in_GPa": 207, "Young's_modulus_in_GPa": 480}, "notes_on_the_results": {"notes": ["Elastic constants in GPa (atoms relaxed under strains of about 2%, x along a and y in the plane of a and b, averaged over magnetic domains): C₁₁ = 636, C₁₂ = 93.2, C₁₃ = 73.4, C₃₃ = 416, C₄₄ = 157.", "A polycrystal, by Hill's mean: bulk modulus 236 GPa, shear modulus 207 GPa, Young's modulus 480 GPa, Poisson's ratio 0.16."]}, "run_times": {"this_calculation": ["Our DFT code, r²SCAN+D3 relaxation in a fixed cell for the elastic constants, 7 runs (6 atoms, 6,578 k-points, spin-polarised): from 67 s to 2.4 min (both of those: 3 steps) on 16 vCPUs (AMD EPYC), summing to 13 min."]}}